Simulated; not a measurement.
{"molecule": "Pt(OAc)2", "what": "The cross section and rate for the ionisation of bis(acetato)platinum by electrons, with its polarisability, in the gas", "formula": "C4H6O4Pt", "ligands": {"OAc": "acetato"}, "about": "Each species is calculated as one molecule in vacuum, in its lowest form found. Molecules are chosen to fill series, and some have never been made.", "series": ["The ions of M(OAc)2, in the gas", "The ions of PtX2, in the gas"], "method": {"structure": "The lowest form found of the neutral, a singlet, from starts that the learned potential OrbMol-v2 proposed. It was relaxed in ωB97X-D3(BJ), in PySCF.", "cross_section": "The binary-encounter-Bethe (BEB) model of Kim and Rudd (Phys. Rev. A 50, 3954), a formula with no fitted constant, on the binding and kinetic energies of Hartree–Fock orbitals from PySCF 2.15.1. Those are in def2-TZVP. The level with the largest share (97%) of the orbital that ωB97X-D3(BJ)'s ion lacks is moved to ωB97M-V's vertical ionisation energy, as is any that lies above that, and the others keep Hartree–Fock's energies, which are often too deep. The rates depend strongly on those levels, so they're rougher than the peak. It's the total over all the ions that a collision gives, but leaves out excitation followed by autoionisation. Orbitals of like energies are listed together. Atoms beyond Ne have that basis uncontracted, and SBKJC core potentials, after Huo and Kim (Chem. Phys. Lett. 319, 576). Ionisation from those cores is left out.", "on_G₀W₀'s_levels": "The same sum, on ωB97X-D3(BJ)'s orbitals in that basis, with their binding energies from PySCF's G₀W₀ (density-fitted, by analytic continuation), and with no level moved. Each estimates a band of the photoelectron spectrum, without spin–orbit coupling, though beyond about 20 eV a real band often breaks up into satellites. Levels that DFT puts deeper than 40 eV only keep DFT's energies, and are marked so. A level's make-up is Löwdin's, in the free atoms' orbitals.", "dipole_and_polarisability": "ωB97M-V without its VV10 term, in PySCF, with all electrons in x2c-TZVPPall and diffuse functions. The polarisability is the electronic part alone, from the dipole in small static fields."}, "checks_against_measurements": ["On 1 measured peak cross section of a transition metal's compound, BEB on Hartree–Fock's levels is off by 0.30 Å² (2.0%), but that is too few to judge. BEB on G₀W₀'s levels is off by 9.7%.", "The rates, and the cross sections away from the peak, aren't checked.", "On 23 measured first photoelectron bands of transition metals' compounds (mostly closed shells), G₀W₀ is off by a mean of 0.25 eV (2.6%) and at most 0.7 eV, which passes the limit of 5% that was set beforehand. Their deeper levels aren't checked.", "On 16 measured polarisabilities (of hydrides, halides, three metallocenes and OsO4), ωB97M-V is off by a mean of 0.31 Å³ (3.6%), which passes the limit of 6% that was set beforehand, as do its trends. It had no case like this one, so this counts as unchecked."], "vertical_ionisation_energy_eV": {"ωB97M-V": 9.0, "PBE0-D3(BJ)": 8.8, "r²SCAN-D4": 8.54, "B2GP-PLYP-D3(BJ)": 8.97}, "Hartree–Fock_orbitals_[binding_eV,kinetic_eV,electrons]": [[10.7, 55.7, 2], [11.1, 70.6, 2, "moved to the ionisation energy"], [11.5, 68.5, 2], [12.7, 69.8, 2], [13.0, 64.8, 4], [13.3, 59.4, 2], [14.1, 58.7, 2], [14.3, 65.7, 2], [14.9, 52.3, 2], [15.4, 35.5, 2], [15.8, 33.0, 6], [17.9, 38.8, 2], [18.3, 41.1, 2], [18.6, 46.8, 2], [18.7, 55.7, 2], [19.4, 52.1, 4], [21.3, 60.0, 4], [28.0, 38.9, 4], [36.3, 77.6, 4], [39.9, 67.1, 4], [71.5, 64.0, 6], [121.5, 49.0, 2], [308.2, 436.0, 8], [559.9, 794.5, 8]], "BEB_cross_section_Å²": {"10 eV": 0.0974, "12 eV": 0.436, "15 eV": 1.55, "20 eV": 4.86, "30 eV": 10.9, "50 eV": 16.6, "70 eV": 18.5, "100 eV": 18.8, "200 eV": 16.0, "500 eV": 9.89, "1000 eV": 6.13}, "its_peak": {"eV": 90, "Å²": 18.9}, "BEB_rate_coefficient_for_Maxwellian_electrons_m³_per_s": {"kT = 2 eV": {"value": 2.8e-16, "with_the_methods'_highest_and_lowest_ionisation_energies": [2.8e-16, 3.3e-16]}, "kT = 3 eV": {"value": 2.5e-15, "with_the_methods'_highest_and_lowest_ionisation_energies": [2.5e-15, 2.7e-15]}, "kT = 5 eV": {"value": 1.8e-14, "with_the_methods'_highest_and_lowest_ionisation_energies": [1.8e-14, 1.9e-14]}, "kT = 10 eV": {"value": 1.1e-13, "with_the_methods'_highest_and_lowest_ionisation_energies": [1.1e-13, 1.1e-13]}}, "on_G₀W₀'s_levels": {"G₀W₀_levels_[binding_eV,kinetic_eV,electrons,make-up]": [[9.0, 70.5, 2, "73% Pt 5d, 27% O 2p"], [9.1, 53.7, 2, "74% Pt 5d"], [9.3, 66.7, 2, "84% Pt 5d"], [10.0, 68.2, 2, "90% Pt 5d"], [11.3, 69.4, 2, "96% O 2p"], [11.7, 65.5, 2, "99% O 2p"], [12.0, 62.2, 2, "74% O 2p"], [12.3, 60.2, 2, "72% O 2p, 27% Pt 5d"], [12.7, 68.7, 2, "80% O 2p"], [13.5, 53.8, 2, "42% O 2p, 33% C 2p"], [14.4, 35.8, 4, "44% C 2p, 28% H 1s"], [14.8, 36.2, 2, "48% C 2p, 31% H 1s"], [14.9, 32.6, 2, "53% C 2p, 34% H 1s"], [16.5, 38.8, 4, "46% C 2p, 39% O 2p"], [16.6, 49.9, 2, "43% O 2p, 36% C 2p"], [16.9, 54.6, 4, "54% O 2p, 20% C 2p"], [17.3, 54.7, 2, "55% O 2p"], [18.9, 58.1, 4, "38% O 2p"], [24.7, 39.7, 4, "48% C 2s, 23% H 1s"], [30.6, 79.1, 4, "69% O 2s, 26% C 2p"], [33.9, 67.6, 4, "54% O 2s, 24% C 2s"], [63.1, 64.6, 4, "100% Pt 5p", "DFT's"], [64.1, 64.3, 2, "98% Pt 5p", "DFT's"], [109.3, 50.2, 2, "99% Pt 5s", "DFT's"], [282.0, 435.5, 8, "99% C 1s", "DFT's"], [523.8, 793.8, 8, "100% O 1s", "DFT's"]], "BEB_cross_section_Å²": {"10 eV": 0.259, "12 eV": 1.12, "15 eV": 3.14, "20 eV": 7.61, "30 eV": 14.5, "50 eV": 20.7, "70 eV": 22.5, "100 eV": 22.5, "200 eV": 18.7, "500 eV": 11.5, "1000 eV": 7.06}, "its_peak": {"eV": 84, "Å²": 22.7}, "BEB_rate_coefficient_for_Maxwellian_electrons_m³_per_s": {"kT = 2 eV": 6e-16, "kT = 3 eV": 4.5e-15, "kT = 5 eV": 2.8e-14, "kT = 10 eV": 1.5e-13}, "agreement": "Its first level, at 9.05 eV, is 2% below ωB97M-V's vertical ionisation energy without its spin–orbit shift. Its peak is 21% above that on Hartree–Fock's levels, and its rate at kT = 3 eV is 84% above theirs."}, "in_ωB97M-V": {"dipole_moment_D": 0.0, "mean_polarisability_Å³": 14.2}, "atoms_in_ωB97X-D3(BJ)_Å": "Pt 0.000 0.000 0.000; O 0.080 1.538 -1.349; C 1.318 1.314 -1.558; C 2.137 2.147 -2.487; O 1.811 0.345 -0.892; H 1.509 2.530 -3.302; H 2.978 1.561 -2.879; H 2.537 3.004 -1.923; O -0.080 -1.538 1.350; C -1.318 -1.314 1.558; C -2.137 -2.147 2.487; O -1.811 -0.344 0.892; H -2.974 -1.558 2.884; H -1.508 -2.536 3.298; H -2.544 -2.999 1.921", "run_times": ["ωB97X-D3(BJ) relaxations of a neutral species, with its vibrations, and its single points in four functionals and with spin–orbit coupling, and its ions at that structure, its Hartree–Fock orbitals and its dipole in small fields, in PySCF (15 atoms): 1,384 s on 8 vCPUs (AMD EPYC).", "ωB97X-D3(BJ) single points of a neutral and its cation, with the neutral's Hartree–Fock orbitals and G0W0 levels, in PySCF (15 atoms): 378 s on 8 vCPUs (AMD EPYC)."]}